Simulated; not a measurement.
{"material": "amorphous SiO₂/largely crystalline HfO₂ with an oxide layer of 75% Ba and 25% V", "family": "dipole layers between amorphous silica and largely crystalline hafnia", "design": {"dopant": "V", "codopant": "Ba", "share": 75}, "added_cations_1e14_per_cm2": {"Ba": 5.44, "V": 1.81}, "method": "Learned potentials made this structure. NEP89 quenched the two films, and PET-MAD relaxed them, and then, with every mass set to 25 u, melted the middle of the stack at 5000 K, held it at 3200 K for 4.5 ps, cooled it to 1400 K in 9 ps and then to 100 K, and relaxed it. r²SCAN at 500 eV (PAW, Γ point, dipole correction) then relaxed it for up to 12 steps, towards 0.12 eV/Å. Atoms tagged 0 stayed where the potentials put them, and those tagged 2 moved as one body. The undoped stacks' and crystalline oxides' values were calculated beforehand in the DFT code, with the same PAW files. A threshold shift is the vacuum step of a blank, which is the same stack with a layer of HfO₂, less this stack's.", "check_against_measurements": "This method missed its check: for six elements, differences between mean shifts were 0.32 V off, where 0.25 was allowed and predicting no change gives 0.44. That supports a large change's direction, and not its size. The other quantities are unchecked. No measured shift was compared for Ba. No measured shift was compared for V.", "limits": "There is no silicon channel, gate metal or fixed charge, and the layer was put at the interface by hand. The potentials have no explicit long-range electrostatics. PET-MAD's energies favour large dipoles more than r²SCAN's do, so it probably exaggerates differences between layers. The slab's free faces can set its gap. The melt's height is fixed by an assumed volume for each oxide, which the added thickness mostly repeats.", "note": "This is one small glass. Its step scatters from glass to glass by 0.6 to 1.2 V, depending on the layer, so only the mean of many is a prediction. A state's shares are as the DFT code divides it among the atoms, and another division would give other shares.", "zero_of_the_shifts": "The blank only adds HfO₂ to HfO₂, which should shift nothing, yet its vacuum step lies 0.26 ± 0.05 V from that of the stack with no layer, for an unknown cause. So the zero of these shifts is unsure by about that much, and those from the blank were mostly more negative than the measured ones.", "threshold_shift_of_all_cells_V": {"mean": -1.229, "standard_error": 0.091, "cells": 128, "mean_from_the_stack_with_no_layer": -0.965}, "r2SCAN": {"vacuum_step_hafnia_less_silica_eV": -0.123, "slab_gap_eV": 3.049, "highest_filled_state_shares": {"Si": 0.0, "O": 0.92, "Hf": 0.05, "Ba": 0.03, "V": 0.01}, "lowest_empty_state_shares": {"Si": 0.0, "O": 0.29, "Hf": 0.01, "Ba": 0.03, "V": 0.67}, "threshold_shift_V": -1.42, "largest_force_left_eV_per_angstrom": 0.51, "dopants": {"Ba": {"effective_coordination_number": 4.91, "oxygen_bond_angstrom": 2.654, "share_of_its_oxygens_on_Si": 0.36, "share_of_its_oxygens_on_Hf": 0.41}, "V": {"effective_coordination_number": 3.87, "oxygen_bond_angstrom": 1.71, "share_of_its_oxygens_on_Si": 0.0, "share_of_its_oxygens_on_Hf": 0.38}}, "Si_O_Si_bridges": 46, "oxygens_on_one_Si": 4, "O_O_bonds": 0}, "structure_from_the_learned_potentials": {"cell_angstrom": [10.5, 10.5, 30.0], "elements": "Si O Si Si Si O O O O Si O O Si O O O O O Si O O Si O O Si Si O Si O Si O O O O Si O O Si O Si O O O Si Si O Si Si Si O Si O O O Si O O O O O O O O Si O O O O O Si O O Hf O Hf O O O O O O Hf O O O Hf Hf O Hf O O Hf Hf Hf O O Hf O Hf O O Hf Hf Hf O Hf O O O Hf O O Hf Hf Hf O O O O O O Hf O O Hf O O O O O O O O O O Hf O O Hf Hf O O O O Ba O O Ba V O Ba O O O O O Ba O Ba O V Ba O", "tags": "0000100111000100000111001101100111011011100001101100001110011011110010002212121222122121222221112111211221222211221221211221112222211111121111111111111111111111111", "positions_angstrom": [[8.664, 9.329, 6.358], [10.185, 8.838, 6.297], [7.684, 6.596, 6.211], [7.259, 2.282, 8.637], [8.847, 8.539, 11.231], [2.057, 10.131, 6.279], [5.978, 1.662, 7.844], [2.835, 5.574, 11.466], [4.692, 7.468, 12.032], [2.81, 2.386, 9.18], [9.453, 3.037, 5.365], [3.985, 9.291, 7.755], [4.941, 5.082, 6.385], [10.212, 0.297, 9.523], [10.035, 4.465, 7.614], [1.264, 8.725, 8.343], [8.048, 9.364, 7.878], [1.68, 3.224, 8.411], [7.469, 8.053, 8.678], [3.362, 9.621, 12.709], [3.627, 7.281, 9.63], [1.818, 9.871, 12.362], [6.226, 5.941, 5.868], [8.746, 0.332, 5.748], [5.283, 4.382, 9.293], [4.085, 6.437, 10.946], [8.416, 2.32, 7.522], [9.119, 0.918, 10.614], [4.199, 3.19, 9.458], [5.539, 1.998, 6.298], [4.389, 0.881, 6.027], [0.489, 6.135, 12.445], [10.159, 8.268, 10.306], [7.698, 1.285, 9.822], [3.386, 0.126, 7.069], [2.332, 1.964, 10.642], [0.634, 4.917, 10.104], [2.026, 5.938, 6.232], [2.482, 9.208, 17.39], [4.734, 9.116, 11.966], [6.761, 3.686, 9.293], [6.88, 1.986, 5.375], [7.811, 8.13, 5.61], [4.512, 8.522, 9.056], [0.859, 4.606, 8.528], [9.415, 2.138, 11.557], [2.292, 2.264, 12.218], [1.22, 8.806, 6.722], [1.304, 5.08, 11.576], [5.242, 5.343, 10.584], [9.922, 4.499, 5.985], [8.8, 5.603, 5.589], [1.813, 5.718, 7.833], [5.887, 7.891, 8.537], [10.435, 7.412, 13.307], [1.344, 3.637, 12.404], [5.927, 9.858, 12.687], [4.932, 5.23, 7.988], [3.539, 5.602, 5.766], [1.744, 9.727, 10.749], [1.458, 0.934, 12.834], [0.9, 5.006, 5.468], [4.72, 9.511, 10.351], [0.603, 9.413, 9.657], [7.656, 8.028, 10.277], [8.719, 10.122, 11.552], [4.967, 3.49, 6.074], [1.839, 7.519, 5.979], [10.31, 7.069, 14.815], [8.409, 1.913, 5.951], [7.998, 6.759, 7.826], [3.024, 1.074, 8.312], [6.256, 5.214, 23.11], [7.368, 3.464, 22.819], [4.731, 10.259, 20.498], [10.089, 10.462, 22.622], [7.122, 1.793, 17.1], [7.698, 1.715, 24.633], [8.59, 6.792, 18.865], [4.89, 1.711, 24.585], [10.088, 3.457, 22.617], [3.592, 10.461, 24.208], [3.24, 2.882, 19.335], [2.12, 10.46, 22.816], [7.37, 10.466, 22.82], [2.065, 8.79, 19.466], [1.004, 1.711, 23.098], [6.01, 5.258, 21.021], [1.006, 8.711, 23.101], [2.448, 8.712, 24.631], [2.447, 1.714, 24.624], [8.844, 3.461, 24.206], [1.006, 5.21, 23.1], [9.946, 3.524, 20.512], [0.732, 3.604, 18.979], [7.829, 8.738, 17.094], [6.257, 8.715, 23.108], [6.036, 6.825, 18.948], [9.929, 6.952, 20.503], [8.657, 1.866, 20.7], [4.84, 10.464, 22.625], [4.642, 6.984, 20.48], [2.037, 5.268, 19.062], [8.843, 10.464, 24.208], [7.7, 5.212, 24.635], [1.638, 1.679, 18.891], [10.142, 1.712, 24.578], [4.89, 5.213, 24.584], [2.118, 6.961, 22.817], [6.254, 1.714, 23.109], [8.76, 8.656, 20.525], [3.31, 7.15, 18.944], [3.592, 6.96, 24.209], [3.59, 3.461, 24.208], [9.63, 0.018, 20.517], [10.087, 6.96, 22.618], [4.89, 8.711, 24.581], [0.434, 10.314, 19.013], [2.447, 5.211, 24.63], [4.784, 8.52, 16.094], [5.74, 1.649, 20.696], [8.846, 6.962, 24.209], [7.7, 8.718, 24.635], [0.678, 1.729, 20.914], [4.654, 3.561, 20.462], [3.492, 8.67, 20.926], [4.839, 6.962, 22.625], [10.142, 5.21, 24.574], [4.839, 3.462, 22.626], [2.119, 3.463, 22.813], [10.142, 8.707, 24.577], [8.508, 3.623, 18.933], [0.746, 8.66, 21.025], [6.04, 8.693, 20.929], [3.507, 5.233, 20.53], [7.326, 8.574, 18.947], [0.762, 5.249, 20.97], [7.368, 6.965, 22.825], [7.292, 2.002, 19.131], [7.391, 5.259, 19.468], [7.898, 0.069, 19.21], [8.734, 5.245, 20.926], [5.973, 3.717, 18.956], [0.807, 7.018, 18.97], [3.214, 2.818, 15.769], [5.698, 3.863, 15.629], [3.029, 0.212, 19.54], [5.999, 1.871, 12.081], [7.1, 2.914, 15.743], [8.454, 3.848, 15.733], [10.327, 8.302, 16.857], [3.664, 2.45, 12.966], [4.423, 0.574, 16.374], [2.694, 4.951, 17.272], [7.321, 1.905, 14.315], [5.308, 9.608, 18.594], [4.804, 6.081, 16.775], [1.484, 1.676, 16.998], [9.862, 2.562, 13.968], [0.841, 8.799, 13.073], [4.141, 9.64, 17.157], [6.769, 9.919, 15.174], [8.965, 7.756, 12.624]]}, "structure_after_r2SCAN": {"cell_angstrom": [10.5, 10.5, 30.0], "elements": "Si O Si Si Si O O O O Si O O Si O O O O O Si O O Si O O Si Si O Si O Si O O O O Si O O Si O Si O O O Si Si O Si Si Si O Si O O O Si O O O O O O O O Si O O O O O Si O O Hf O Hf O O O O O O Hf O O O Hf Hf O Hf O O Hf Hf Hf O O Hf O Hf O O Hf Hf Hf O Hf O O O Hf O O Hf Hf Hf O O O O O O Hf O O Hf O O O O O O O O O O Hf O O Hf Hf O O O O Ba O O Ba V O Ba O O O O O Ba O Ba O V Ba O", "tags": "0000100111000100000111001101100111011011100001101100001110011011110010002212121222122121222221112111211221222211221221211221112222211111121111111111111111111111111", "positions_angstrom": [[8.664, 9.329, 6.358], [10.185, 8.838, 6.297], [7.684, 6.596, 6.211], [7.259, 2.282, 8.637], [8.855, 8.533, 11.188], [2.057, 10.131, 6.279], [5.978, 1.662, 7.844], [2.816, 5.426, 11.282], [4.512, 7.339, 12.062], [2.821, 2.391, 9.183], [9.453, 3.037, 5.365], [3.985, 9.291, 7.755], [4.941, 5.082, 6.385], [10.262, 0.32, 9.575], [10.035, 4.465, 7.614], [1.264, 8.725, 8.343], [8.048, 9.364, 7.878], [1.68, 3.224, 8.411], [7.469, 8.053, 8.678], [3.438, 9.622, 12.745], [3.611, 7.272, 9.583], [1.895, 9.839, 12.346], [6.226, 5.941, 5.868], [8.746, 0.332, 5.748], [5.303, 4.367, 9.282], [4.037, 6.371, 10.872], [8.416, 2.32, 7.522], [9.124, 0.925, 10.635], [4.208, 3.19, 9.407], [5.539, 1.998, 6.298], [4.389, 0.881, 6.027], [0.559, 6.102, 12.425], [10.195, 8.294, 10.307], [7.725, 1.32, 9.833], [3.386, 0.126, 7.069], [2.357, 1.963, 10.645], [0.558, 4.861, 10.102], [2.026, 5.938, 6.232], [3.186, 7.457, 17.441], [4.761, 8.954, 12.027], [6.79, 3.717, 9.219], [6.88, 1.986, 5.375], [7.811, 8.13, 5.61], [4.512, 8.522, 9.056], [0.859, 4.606, 8.528], [9.417, 2.081, 11.656], [2.396, 2.237, 12.229], [1.22, 8.806, 6.722], [1.296, 4.992, 11.549], [5.262, 5.355, 10.548], [9.922, 4.499, 5.985], [8.8, 5.603, 5.589], [1.813, 5.718, 7.833], [5.887, 7.891, 8.537], [10.476, 7.396, 13.229], [1.404, 3.583, 12.415], [6.018, 9.454, 12.826], [4.932, 5.23, 7.988], [3.539, 5.602, 5.766], [1.831, 9.705, 10.733], [1.545, 0.892, 12.838], [0.9, 5.006, 5.468], [4.773, 9.413, 10.418], [0.648, 9.432, 9.671], [7.683, 7.958, 10.259], [8.652, 10.101, 11.492], [4.967, 3.49, 6.074], [1.839, 7.519, 5.979], [10.144, 7.069, 14.712], [8.409, 1.913, 5.951], [7.998, 6.759, 7.826], [3.024, 1.074, 8.312], [6.862, 3.482, 23.156], [7.973, 1.732, 22.865], [5.338, 8.526, 20.56], [10.695, 8.729, 22.668], [7.658, 0.177, 17.12], [8.304, -0.017, 24.679], [9.179, 5.102, 18.903], [5.495, -0.021, 24.631], [10.694, 1.725, 22.663], [4.197, 8.729, 24.254], [3.913, 1.062, 19.377], [2.725, 8.728, 22.862], [7.975, 8.734, 22.866], [2.708, 7.034, 19.534], [1.61, -0.021, 23.144], [6.633, 3.533, 21.047], [1.612, 6.979, 23.147], [3.053, 6.98, 24.677], [3.052, -0.018, 24.67], [9.45, 1.729, 24.252], [1.612, 3.478, 23.145], [10.546, 1.81, 20.56], [1.369, 1.868, 19.053], [8.355, 7.118, 17.13], [6.862, 6.983, 23.154], [6.62, 5.097, 18.962], [10.531, 5.245, 20.537], [9.247, 0.15, 20.781], [5.446, 8.732, 22.671], [5.266, 5.218, 20.528], [2.608, 3.582, 19.103], [9.449, 8.731, 24.254], [8.306, 3.48, 24.681], [2.256, -0.068, 19.013], [10.747, -0.02, 24.624], [5.496, 3.481, 24.63], [2.724, 5.229, 22.863], [6.859, -0.018, 23.154], [9.364, 6.95, 20.566], [3.916, 5.386, 18.998], [4.198, 5.228, 24.255], [4.195, 1.729, 24.254], [10.223, -1.695, 20.59], [10.692, 5.228, 22.664], [5.496, 6.979, 24.627], [1.052, 8.566, 19.112], [3.053, 3.479, 24.676], [5.505, 6.932, 16.054], [6.372, -0.092, 20.744], [9.452, 5.23, 24.255], [8.306, 6.986, 24.681], [1.273, -0.003, 20.963], [5.28, 1.816, 20.495], [4.126, 6.908, 20.973], [5.444, 5.23, 22.67], [10.748, 3.477, 24.62], [5.444, 1.729, 22.672], [2.725, 1.731, 22.859], [10.748, 6.974, 24.623], [9.132, 1.878, 18.981], [1.374, 6.897, 21.072], [6.652, 6.966, 20.946], [4.118, 3.466, 20.528], [7.916, 6.852, 18.98], [1.371, 3.546, 20.995], [7.974, 5.233, 22.871], [7.909, 0.269, 19.209], [8.009, 3.537, 19.47], [8.566, -1.632, 19.205], [9.342, 3.529, 20.94], [6.585, 1.992, 18.985], [1.396, 5.323, 18.976], [3.488, 1.074, 15.774], [5.948, 2.079, 15.562], [3.623, -1.55, 19.641], [6.259, 1.44, 12.628], [7.5, 1.475, 15.95], [8.517, 2.772, 16.161], [10.915, 7.088, 17.047], [3.778, 2.324, 12.966], [4.976, -1.03, 16.41], [3.197, 3.236, 17.275], [8.039, 0.808, 14.456], [5.92, 7.939, 18.622], [5.299, 4.457, 16.791], [1.996, -0.18, 17.13], [10.032, 2.366, 14.08], [0.914, 8.747, 13.019], [4.805, 7.994, 17.154], [7.495, 8.497, 15.166], [8.996, 7.73, 12.562]]}, "run_times": ["melt and quench of 2 cells with the learned potential PET-MAD, 64 runs (163 atoms): 2,195 to 5,053 s each on 4 vCPUs (AMD EPYC, Intel Xeon).", "r²SCAN relaxation, 128 runs (163 atoms): 127 to 901 s each on 16 vCPUs (AMD EPYC, Intel Xeon).", "HSE06 single point, 4 runs (163 atoms): 440 to 866 s each on 16 vCPUs (AMD EPYC, Intel Xeon)."]}